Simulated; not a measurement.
{"formula": "Ti6C2N", "space_group": "P4_2/mnm", "property": "phonon spectrum", "method": {"name": "harmonic phonons by finite displacements in r²SCAN", "program": "The DFT code for the forces and phonopy 4.13 for the interpolation, with our own scripts for the force constants and sums", "known_error": "In our tests on crystals that r²SCAN makes metals without moments, the entropy at 298 K was typically 2% from the measured one and at worst 13% too low (13 crystals), the highest optical frequency at Γ, without any longitudinal shift, typically 4% and at worst 14% (14), and the zone's boundary wasn't tested."}, "notes": ["The force constants are from frozen waves at 6 distinct wavevectors, on a superlattice that is at least 9 Å across.", "The electrons are smeared by 0.15 eV, which weakens any anomaly that comes from the Fermi surface.", "On a superlattice under 10 Å across the displacements may be off by 5% or more, since it has few of the long waves on which they rest.", "The sums over the modes are given whether or not the crystal survives to each temperature, and leave out anharmonicity, thermal expansion and the electrons' part.", "The k-points can move a metal's low modes far: in our tests a denser mesh raised one by half in one metal, and made a large imaginary one real in another.", "An instability that the Fermi surface causes between the calculated wavevectors could be missed, as could a weak one to a uniform strain.", "The Debye temperature is that of a Debye spectrum with the same mean frequency, and can lie far from the usual one, which rests on the sound waves.", "The dispersion's lines are in the reciprocal axes of the conventional cell, and run from Γ up to the wave that doubles the primitive cell. A point with * is interpolated, which is least sure for the lowest branches, and can make a real mode imaginary. On a superlattice under 10 Å across, a low mode with * can be off by half or more, as one was in our test of HfVGe."], "values": {"has_imaginary_modes": false, "highest_frequency_cm-1": 691, "optical_frequencies_at_gamma_cm-1": [106, 161, 162, 166, 166, 167, 167, 218, 221, 221, 233, 233, 239, 239, 250, 250, 255, 256, 262, 262, 262, 265, 266, 266, 268, 270, 270, 331, 332, 347, 389, 399, 415, 509, 509, 541, 541, 553, 553, 565, 565, 590, 610, 626, 626, 633, 633, 633, 654, 654, 691], "frequencies_at_zone_boundary_cm-1": {"Z": [89, 89, 91, 91, 121, 121, 159, 159, 196, 196, 200, 200, 226, 226, 230, 230, 238, 238, 247, 247, 254, 254, 262, 262, 266, 266, 267, 267, 269, 269, 333, 333, 367, 367, 409, 409, 517, 517, 538, 538, 548, 548, 561, 561, 602, 602, 619, 619, 634, 634, 646, 646, 676, 676], "X": [138, 138, 162, 162, 172, 172, 176, 176, 196, 196, 202, 202, 217, 217, 238, 238, 243, 243, 247, 247, 256, 256, 265, 265, 275, 275, 291, 291, 292, 292, 326, 326, 330, 330, 336, 336, 509, 509, 543, 543, 550, 550, 572, 572, 607, 607, 629, 629, 641, 641, 656, 656, 663, 663], "R": [145, 145, 148, 148, 179, 179, 180, 180, 198, 198, 210, 210, 221, 221, 230, 230, 248, 248, 254, 254, 262, 262, 267, 267, 272, 272, 278, 278, 292, 292, 327, 327, 332, 332, 335, 335, 512, 512, 536, 536, 548, 548, 571, 571, 609, 609, 629, 629, 640, 640, 662, 662, 662, 662], "M": [163, 163, 170, 170, 181, 181, 184, 184, 216, 216, 223, 223, 224, 224, 230, 230, 239, 239, 243, 243, 250, 250, 258, 258, 263, 263, 266, 266, 274, 274, 360, 360, 366, 366, 375, 375, 519, 519, 549, 549, 549, 549, 565, 565, 608, 608, 622, 622, 631, 631, 658, 658, 662, 662], "A": [168, 168, 174, 174, 181, 181, 215, 215, 216, 216, 218, 218, 221, 221, 222, 222, 224, 224, 239, 239, 244, 244, 252, 252, 269, 269, 271, 271, 274, 274, 352, 352, 367, 367, 375, 375, 522, 522, 550, 550, 551, 551, 562, 562, 610, 610, 621, 621, 629, 629, 658, 658, 662, 662]}, "dispersion_cm-1": {"(ζ, 0, 0)": {"ζ = 0": [0, 0, 0, 106, 161, 162, 166, 166, 167, 167, 218, 221, 221, 233, 233, 239, 239, 250, 250, 255, 256, 262, 262, 262, 265, 266, 266, 268, 270, 270, 331, 332, 347, 389, 399, 415, 509, 509, 541, 541, 553, 553, 565, 565, 590, 610, 626, 626, 633, 633, 633, 653, 654, 691], "ζ = 1/4*": [86, 90, 113, 145, 164, 167, 171, 173, 179, 183, 208, 220, 221, 229, 230, 230, 243, 243, 247, 250, 255, 260, 264, 266, 267, 270, 273, 276, 282, 292, 316, 319, 329, 370, 380, 389, 509, 510, 542, 542, 551, 551, 569, 569, 597, 610, 627, 627, 637, 637, 642, 655, 655, 683], "ζ = 1/2": [138, 138, 162, 162, 172, 172, 176, 176, 196, 196, 202, 202, 217, 217, 238, 238, 243, 243, 247, 247, 256, 256, 265, 265, 275, 275, 291, 291, 292, 292, 326, 326, 330, 330, 336, 336, 509, 509, 543, 543, 550, 550, 572, 572, 607, 607, 629, 629, 641, 641, 656, 656, 663, 663]}, "(ζ, ζ, 0)": {"ζ = 0": [0, 0, 0, 106, 161, 162, 166, 166, 167, 167, 218, 221, 221, 233, 233, 239, 239, 250, 250, 255, 256, 262, 262, 262, 265, 266, 266, 268, 270, 270, 331, 332, 347, 389, 399, 415, 509, 509, 541, 541, 553, 553, 565, 565, 590, 610, 626, 626, 633, 633, 633, 653, 654, 691], "ζ = 1/4*": [102, 119, 155, 165, 165, 172, 177, 184, 186, 189, 211, 216, 224, 224, 232, 238, 239, 244, 251, 251, 252, 254, 263, 264, 265, 265, 269, 277, 303, 304, 310, 313, 315, 371, 375, 386, 511, 513, 544, 545, 550, 551, 565, 572, 601, 610, 623, 629, 633, 640, 648, 656, 656, 677], "ζ = 1/2": [163, 163, 170, 170, 181, 181, 184, 184, 216, 216, 223, 223, 224, 224, 230, 230, 239, 239, 243, 243, 250, 250, 258, 258, 263, 263, 266, 266, 274, 274, 360, 360, 366, 366, 375, 375, 519, 519, 549, 549, 549, 549, 565, 565, 608, 608, 622, 622, 631, 631, 658, 658, 662, 662]}, "(0, 0, ζ)": {"ζ = 0": [0, 0, 0, 106, 161, 162, 166, 166, 167, 167, 218, 221, 221, 233, 233, 239, 239, 250, 250, 255, 256, 262, 262, 262, 265, 266, 266, 268, 270, 270, 331, 332, 347, 389, 399, 415, 509, 509, 541, 541, 553, 553, 565, 565, 590, 610, 626, 626, 633, 633, 633, 653, 654, 691], "ζ = 1/4*": [45, 45, 83, 110, 132, 132, 140, 182, 189, 189, 214, 220, 222, 222, 231, 231, 240, 240, 247, 247, 258, 259, 259, 262, 266, 266, 267, 269, 269, 272, 332, 334, 352, 381, 403, 414, 513, 513, 540, 540, 550, 550, 563, 563, 594, 608, 622, 622, 634, 634, 637, 652, 661, 688], "ζ = 1/2": [89, 89, 91, 91, 121, 121, 159, 159, 196, 196, 200, 200, 226, 226, 230, 230, 238, 238, 247, 247, 254, 254, 262, 262, 266, 266, 267, 267, 269, 269, 333, 333, 367, 367, 409, 409, 517, 517, 538, 538, 548, 548, 561, 561, 602, 602, 619, 619, 634, 634, 646, 646, 676, 676]}}, "density_of_states": {"bin_width_cm-1": 40, "percent_of_modes": [0, 0, 1, 5, 11, 13, 22, 4, 6, 4, 0, 0, 4, 7, 4, 11, 7, 0]}, "mean_frequency_cm-1": 360, "mean_frequency_by_element_cm-1": {"Ti": 261, "C": 573, "N": 529}, "debye_temperature_of_the_mean_frequency_K": 691, "widest_gap_cm-1": 94, "branch_groups": [{"branches": 36, "range_cm-1": [0, 415], "kinetic_energy_percent": {"Ti": 95}}, {"branches": 2, "range_cm-1": [509, 522], "kinetic_energy_percent": {"N": 74, "C": 16}}, {"branches": 4, "range_cm-1": [536, 553], "kinetic_energy_percent": {"C": 80, "Ti": 13}}, {"branches": 2, "range_cm-1": [561, 572], "kinetic_energy_percent": {"N": 84, "Ti": 13}}, {"branches": 2, "range_cm-1": [590, 610], "kinetic_energy_percent": {"N": 85, "Ti": 10}}, {"branches": 8, "range_cm-1": [619, 691], "kinetic_energy_percent": {"C": 89}}], "zero_point_energy_meV_per_atom": 67.0, "vibrational_free_energy_meV_per_atom": {"50 K": 67, "100 K": 66, "200 K": 59, "298 K": 44, "600 K": -36, "1000 K": -199}, "vibrational_entropy_J_per_K_mol_atoms": {"50 K": 0.4, "100 K": 3.1, "200 K": 10.8, "298 K": 17.6, "600 K": 32.6, "1000 K": 44.8}, "isochoric_heat_capacity_J_per_K_mol_atoms": {"50 K": 1.5, "100 K": 7.1, "200 K": 15.1, "298 K": 19.1, "600 K": 23.2, "1000 K": 24.3}, "isochoric_specific_heat_at_298_K_J_per_g_K": 0.529, "mean_on_site_force_constant_N_per_m": {"Ti": 222, "C": 244, "N": 241}, "rms_displacement_along_one_axis_at_298_K_Å": {"Ti": 0.06, "C": 0.064, "N": 0.062}, "rms_displacement_along_one_axis_at_0_K_Å": {"Ti": 0.039, "C": 0.052, "N": 0.05}, "rms_displacement_by_axis_at_298_K_Å": {"Ti": {"c": 0.057, "perpendicular to c": 0.061}, "C": {"c": 0.06, "perpendicular to c": 0.066}, "N": {"c": 0.059, "perpendicular to c": 0.063}}}, "structure": {"cell": {"a": 4.986, "c": 9.289}, "sites": [["Ti", "4f", 0.297, 0.297, 0], ["Ti", "8j", 0.2985, 0.2985, 0.3361], ["C", "4e", 0, 0, 0.3322], ["N", "2a", 0, 0, 0]], "relaxed_in": "r²SCAN", "starting_structure": "a calculated one from the Alexandria database"}, "ground_state": {"method": "r²SCAN", "program": "dft", "energy_above_hull_meV_per_atom": 4, "magnetic_order": "none"}, "notes_on_the_results": {"notes": ["The zone's boundary is listed only where a wave doubles the cell. The softest mode there has 89% of its kinetic energy on Ti, and moves the atoms mostly perpendicular to c."]}, "run_times": {"this_property": ["r²SCAN single point (18 atoms, 256 k-points): 35 s on 4 vCPUs (Intel Xeon).", "r²SCAN single point, 41 runs: from 18 s (18 atoms, 256 k-points) to 3.0 min (36 atoms, 128 k-points) on 16 vCPUs, summing to 67 min.", "phonopy, phonon spectrum and thermal properties from given force constants (18 atoms): 3 s on 4 vCPUs (Intel Xeon).", "phonopy, phonon density of states from given force constants (18 atoms): 2 s on 4 vCPUs (Intel Xeon).", "phonopy, phonon dispersion from given force constants (18 atoms): 2 s on 4 vCPUs (Intel Xeon).", "Together these used 18 vCPU-hours."]}}